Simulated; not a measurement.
{"formula": "BaPd5", "space_group": "P6/mmm", "property": "vacancy", "of": {"defect": "Ba vacancy", "charge": 0}, "method": {"name": "r²SCAN supercell, relaxed in a fixed cell", "program": "dft", "known_error": "In 25 pure metals the vacancy's energy was 0.3 eV from the measured one on average and up to 1.1 eV off; no alloy or metallic compound was checked, and of magnetic compounds only two oxides, whose O vacancies were 0.3 and 0.9 eV too high."}, "notes": ["It is in a supercell of 54 atoms that repeats every 9.6 Å.", "In the compound the chemical potential of Ba is at most its element's, and wherever it is lower, the vacancy costs less by as much."], "values": {"formation_energy_with_its_atom_put_in_its_element_eV": 4.87, "the_same_with_no_atom_moved_eV": 5.27, "element_as": "bcc Ba (space group Im-3m)", "change_of_net_moment_muB": 0.0}, "structure": {"cell": {"a": 5.547, "c": 4.354}, "sites": [["Ba", "1a", 0, 0, 0], ["Pd", "2c", "1/3", "2/3", 0], ["Pd", "3g", 0.5, 0, 0.5]], "relaxed_in": "r²SCAN", "starting_structure": "a calculated one from the Materials Project"}, "ground_state": {"method": "r²SCAN", "program": "dft", "energy_above_hull_meV_per_atom": 0, "magnetic_order": "none"}, "notes_on_the_results": {"notes": ["Relaxing moves the nearest atoms: 18 Pd by between 0.38 Å inwards and 0.05 Å outwards.", "A learned potential (PET-OMat) gave DFT its first guess, and found no other low minimum by pushing the atoms around this vacancy. From the undistorted crystal, DFT reached the same energy."]}, "run_times": {"this_property": ["The learned potential PET-OMat, relaxations of a supercell with a vacancy (53 atoms, 1 defect position): 20 s on 16 vCPUs (Intel Xeon).", "r²SCAN relaxation in a fixed cell, 3 runs (18 k-points): from 26 s (53 atoms, 5 steps) to 32 s (53 atoms, 7 steps) on 16 vCPUs (AMD EPYC), summing to 87 s.", "r²SCAN single point, 5 runs (53 atoms): from 36 s (18 k-points, spin-polarised) to 66 s (180 k-points) on 16 vCPUs (AMD EPYC), summing to 3.8 min.", "r²SCAN single point, 3 runs: from 6 s (6 atoms, 162 k-points) to 49 s (53 atoms, 18 k-points) on 4 vCPUs (AMD EPYC), summing to 72 s.", "Together these used 93 vCPU-minutes.", "Its runs, timed or not, include those on the perfect crystal, but not any shared ones behind its element's energy."]}}